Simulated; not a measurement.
{"formula": "ZnAlON", "space_group": "Pmc2_1", "property": "large polarons", "method": {"name": "r²SCAN, by Fröhlich's model and Feynman's solution of it, from the band masses, the Born charges and the vibrations at Γ", "program": "dft", "known_error": "In our tests on six simple semiconductors and halides, the electrons' coupling lay within 20% of the value that follows from measurements in five (listed by Devreese, arXiv:cond-mat/0004497) and was half of it in CuCl (whose measured phonon we took from memory), and holes, edges of d or f bands and compounds of Pb, Bi or Po weren't tested."}, "notes": ["Masses are in electron masses, at the polar phonons' energy from each band edge, and α is the Fröhlich coupling. The model leaves out short-range forces, which can trap a carrier whatever its α.", "The remaining notes are on the crystal's structure and ground state.", "The gap of an oxide of Zn, Cd, In or tetravalent Sn in r²SCAN is often half the real one."], "structure": {"cell": {"a": 3.161, "b": 5.446, "c": 5.157}, "sites": [["Zn", "2a", 0, 0.1806, 0], ["Al", "2b", 0.5, 0.3437, 0.4848], ["O", "2a", 0, 0.1888, 0.5871], ["N", "2b", 0.5, 0.347, 0.1282]], "relaxed_in": "r²SCAN", "starting_structure": "a calculated one from the Open Quantum Materials Database"}, "values": {"electron_frohlich_coupling": 0.927, "electron_polaron_binding_meV": 74, "electron_polaron_mass_m_e": 0.35, "hole_frohlich_coupling": 2.31, "hole_polaron_binding_meV": 184, "hole_polaron_mass_m_e": 2.4, "mean_longitudinal_polar_phonon_meV": 79}, "ground_state": {"method": "r²SCAN", "program": "dft", "energy_above_hull_meV_per_atom": 59, "magnetic_order": "none"}, "notes_on_the_results": {"notes": ["ε∞ is 4.20 and ε₀ is 9.08, and 1/ε∞ − 1/ε₀, as a mean over directions, is 0.127. The longitudinal polar modes that screen most lie between 38 and 107 meV.", "Electrons, at Γ: the conductivity mass is 0.29, and α uses ⟨√m⟩² = 0.29. Summed over the polar modes, α is 0.93, and with a mean phonon of 79 meV the length √(ħ/2mω) is 12.8 Å. The polaron is bound by 73.7 meV, and its mass is 0.35.", "Holes, at Γ: the conductivity mass is 1.0, and α uses ⟨√m⟩² = 1.7. Summed over the polar modes, α is 2.31, and with a mean phonon of 77 meV the length √(ħ/2mω) is 5.3 Å. That is only a few atomic spacings, so the model's values are rough, and the carrier may well trap itself and hop. The polaron is bound by 184 meV, and its mass is 2.4. With the band's anisotropy, the coupling is taken to add to the polaron's mass as α = 3.69 would in a round band. By direction and band, the masses run from about 0.38 to 14 or more, so one mass stands for them only roughly.", "The remaining notes are on the crystal's structure and ground state.", "The crystal lies 59 meV per atom above another structure of this formula, one from OQMD in space group Pmc2_1 too but with its atoms arranged differently."]}, "run_times": {"this_property": ["r²SCAN DFPT Γ-point phonons, permittivity and Born charges with their ground state (8 atoms, 168 k-points, further k-points of its own for the field's response): 21 s on 16 vCPUs (AMD EPYC).", "r²SCAN single point with band energies (8 atoms, 90 k-points, bands at 56 k-points): 7 s on 4 vCPUs (AMD EPYC).", "Together these used 6.1 vCPU-minutes."]}}